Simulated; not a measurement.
{"formula": "CsPaH2F8", "space_group": "P-3", "property": "refractive index and optical absorption", "method": {"name": "r²SCAN by independent particles, moved to HSE06's gap, without excitons, local fields, phonons or spin–orbit coupling", "program": "dft", "known_error": "In our tests on 54 crystals with direct gaps over 1.2 eV, it missed the refractive index measured below the gap by 3% on average, while Abbe numbers were about a quarter too high, and absorption near the edge was often only half the measured."}, "notes": ["If p, d or f levels of Pa form a band edge, spin–orbit coupling mixes them, which can brighten a weak or forbidden transition, though not one that parity forbids, and can shrink the spread between polarisations. r²SCAN misplaces the f levels of Pa, so the transitions from or to them are unreliable.", "The onsets share the error of HSE06's gap. In our three tests on gaps that end in an empty f level, HSE06 without spin–orbit coupling lay 0 to 1.1 eV above the measured optical gap.", "The remaining notes are on the crystal's structure and ground state.", "Few compounds of Pa have been made, so a missing competing phase is likelier than usual.", "Where empty 5f levels set the gap, that in r²SCAN can be far narrower than a hybrid functional's, and we haven't tested it against measurement.", "With spin–orbit coupling a gap in r²SCAN is usually too narrow, so it needn't be nearer the real one than the gap without."], "caution": "Some of these results are doubtful; see the notes after them.", "structure": {"cell": {"a": 5.214, "c": 8.421}, "sites": [["Cs", "1a", 0, 0, 0], ["Pa", "1b", 0, 0, 0.5], ["H", "2d", "1/3", "2/3", 0.2068], ["F", "2d", "1/3", "2/3", 0.0948], ["F", "6g", 0.0222, 0.3299, 0.347]], "relaxed_in": "r²SCAN", "starting_structure": "a calculated one from the Alexandria database"}, "values": {"refractive_index_at_long_wavelengths": 1.45, "electronic_permittivity": 2.11, "refractive_index_at_589_nm": 1.46, "refractive_index_at_589_nm_by_polarisation": {"across c": 1.45, "along c": 1.49}, "birefringence_at_long_wavelengths": 0.034, "birefringence_at_589_nm": 0.034, "abbe_number": 76, "onset_of_direct_absorption_at_1_per_μm_eV": 6.8, "onset_above_band_gap_eV": 0.03, "onset_of_direct_absorption_at_10_per_μm_eV": 7.83, "direct_absorption_at_589_nm_per_μm": 0, "efficiency_of_an_ideal_solar_cell_0.5_μm_thick_by_direct_absorption_percent": 0.0}, "ground_state": {"method": "r²SCAN", "program": "dft", "energy_above_hull_meV_per_atom": 49, "magnetic_order": "none"}, "notes_on_the_results": {"notes": ["Every transition is moved up by 1.89 eV, which makes the least direct gap 6.78 eV, as in HSE06. That is also its band gap, to within 0.02 eV.", "The transition across r²SCAN's least direct gap, at M, is forbidden or nearly so: its Kane energy 2|p|²/m is under 0.01 eV. No transition at that point up to 3.0 eV higher has a mean Kane energy of 1 eV.", "Some polarisation reaches 1 per μm at 6.79 eV, but from 6.86 to 7.31 eV none does, and only at 7.51 eV do they all. By axis, it is first reached at 6.79 eV across c and 7.51 eV along c. In between, the strongest absorption falls back to 0.01 per μm, at 7.24 eV.", "Up to 14 eV, the mean ε₂, smoothed by 0.1 eV, has 7 peaks, of which the lowest in energy and the most prominent are 1.7 at 8.0 eV, 1.5 at 10.1 eV, 2.4 at 11.0 eV and 2.7 at 12.9 eV.", "Spin–orbit coupling, which is left out, narrows the least direct gap by 0.31 eV, and may move the onsets by as much.", "A weaker band lies below the main absorption, and the onset at 1 per μm may be either's."]}, "run_times": {"this_property": ["HSE06 single point with band energies (12 atoms, 24 k-points, bands at 1 k-point): 17 s on 16 vCPUs (Intel Xeon).", "r²SCAN single point with independent-particle optics (12 atoms, 81 k-points, 93 bands, k·p interpolation between the k-points): 30 s on 4 vCPUs (Intel Xeon).", "r²SCAN single point with independent-particle optics (12 atoms, 81 k-points, 1 k-point for the optics, 38 empty bands): 13 s on 4 vCPUs (Intel Xeon).", "Together these used 7.4 vCPU-minutes."]}}